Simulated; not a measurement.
{"formula": "SrNiPdO4", "space_group": "Imma", "property": "effective masses", "method": {"name": "r²SCAN+U without spin–orbit coupling or phonons, as the bare bands' conductivity masses, averaged over each edge's carriers at 300 K", "program": "The DFT code and BoltzTraP2 26.3.1", "known_error": "We have no test on magnets, whose masses depend strongly on the functional and the U."}, "notes": ["A carrier's mass is the harmonic mean over directions.", "The distance to the next band is the least at one k-point, among the states within 0.1 eV of the edge.", "A density-of-states mass is that of one band with both spins which would hold as many carriers.", "The moments are held in their order, which a real crystal may have lost at 300 K. Another order, even of nearly the same energy, can halve or double a heavy mass.", "These masses can depend strongly on the U, and with the same U two codes differed by a quarter in one of our tests. Real carriers in such a crystal may hop as small polarons, which are left out.", "Coordinates of k are in the reciprocal axes of the conventional cell.", "The remaining notes are on the crystal's structure and ground state.", "In our tests on oxides of divalent Mn or Ni, the gap in r²SCAN with a U was mostly too narrow, by up to 1.8 eV.", "r²SCAN+U can choose the wrong magnetic order, or give one to a crystal that really has none."], "caution": "Some of these results are doubtful; see the notes after them.", "values": {"electron_mass_mₑ": 0.92, "electron_masses_by_direction_mₑ": {"along c": 0.75, "along b": 0.94, "along a": 1.2}, "electron_density_of_states_mass_mₑ": 0.62, "effective_density_of_conduction_states_at_300_K_per_cm3": 1.2e+19, "conduction_bottom_at": "zone-boundary point k = (0, 0, 1)", "distance_to_the_next_conduction_band_of_its_spin_eV": 0.34, "distance_to_the_conduction_bottom_of_the_other_spin_eV": 0.05, "hole_mass_mₑ": 1.5, "hole_masses_by_direction_mₑ": {"along a": 0.81, "along c": 2.0, "along b": 4.3}, "hole_density_of_states_mass_mₑ": 1.2, "effective_density_of_valence_states_at_300_K_per_cm3": 3.2e+19, "valence_top_at": "Γ", "distance_to_the_next_valence_band_of_its_spin_eV": 0.31, "distance_to_the_valence_top_of_the_other_spin_eV": 1.03}, "structure": {"cell": {"a": 6.095, "b": 6.147, "c": 9.713}, "sites": [["Sr", "4e", 0, 0.25, 0.6364], ["Ni", "4c", 0.25, 0.25, 0.25], ["Pd", "4a", 0, 0, 0], ["O", "8h", 0, 0.0273, 0.208], ["O", "8i", 0.213, 0.25, 0.0241]], "relaxed_in": "r²SCAN+U (U = 2.4 eV on Ni)", "starting_structure": "a calculated one from the Alexandria database"}, "ground_state": {"method": "r²SCAN+U", "program": "dft", "energy_above_hull_meV_per_atom": 102, "magnetic_order": "ferromagnetic", "kind_of_order_is_decided_in_this_method": false}, "notes_on_the_results": {"notes": ["The gap of these bands, 0.63 eV, is well under HSE06's, 1.68, but HSE06 can overstate the gaps of such compounds, so either may be the nearer.", "The remaining notes are on the crystal's structure and ground state.", "The magnetic order is undecided, since the lowest states are too close to rank with confidence.", "The gap depends on the order: in r²SCAN+U and on the same k-points, another state, with opposed spins and no net moment, has a gap that is 0.13 eV wider."]}, "run_times": {"this_property": ["r²SCAN+U single point with band energies, 6 runs (14 atoms, 6×6×6 k-mesh, spin-polarised): from 10 s (bands at 58 k-points) to 40 s (bands at 288 k-points) on 16 vCPUs (AMD EPYC), summing to 2.5 min.", "BoltzTraP2, band interpolation and Boltzmann transport (14 atoms, 6 bands, 593 irreducible k-points): 26 s on 4 vCPUs (AMD EPYC).", "Together these used 43 vCPU-minutes."]}}